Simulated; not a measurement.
{"material": "amorphous Fe₆₇B₁₆Si₁₂Ta₅", "nominal_atomic_percent": {"B": 16.0, "Fe": 67.0, "Si": 12.0, "Ta": 5.0}, "how_its_cells_were_made": "The learned potential PET-OMat-S 1.0 cooled 4 melts of about 100 atoms (starting temperature 2600 to 2700 K) at 71 to 75 K/ps, with its pressure corrected to DFT's, to 45% of their starting temperature, and then to 300 K in a few ps. VASP, in r²SCAN at one k-point, with collinear spin from a ferromagnetic start, then relaxed each glass's atoms and volume at 0 K. So fast a quench leaves more disorder than a real glass has, and the composition may really crystallise or unmix.", "cell": "Number 3 of 4. One cell's values scatter about the glass's.", "atoms_in_the_cell": {"B": 15, "Fe": 65, "Si": 12, "Ta": 5}, "structure": {"method": "A learned potential's quench, relaxed in r²SCAN by VASP.", "cubic_cell_side_angstrom": 10.254, "positions_angstrom": {"B": [[1.14, 1.22, 9.88], [6.15, 4.95, 3.87], [2.46, 1.59, 5.96], [2.98, 3.3, 1.71], [3.63, 8.25, 4.44], [9.15, 2.07, 5.45], [7.68, 4.73, 0.6], [2.82, 3.13, 5.44], [6.66, 9.58, 8.64], [5.29, 2.97, 6.5], [10.09, 7.81, 5.29], [7.36, 1.11, 0.91], [5.88, 0.09, 3.87], [6.65, 7.41, 5.82], [8.04, 5.91, 8.14]], "Fe": [[1.52, 4.61, 0.92], [4.05, 4.32, 7.6], [4.02, 1.49, 1.38], [1.26, 0.96, 7.8], [0.62, 3.25, 5.09], [6.56, 1.76, 2.69], [8.24, 10.11, 2.54], [6.24, 5.29, 9.32], [5.43, 0.71, 9.8], [0.15, 5.8, 4.69], [6.39, 3.06, 0.6], [7.74, 1.37, 9.09], [3.83, 6.93, 6.45], [5.72, 7.88, 0.04], [9.18, 0.96, 7.15], [1.66, 3.11, 7.29], [8.0, 3.82, 8.88], [7.39, 9.28, 6.67], [9.17, 9.7, 4.88], [4.88, 3.52, 2.64], [8.49, 3.97, 4.87], [2.28, 8.32, 2.39], [2.22, 4.18, 3.55], [5.89, 9.85, 1.85], [9.71, 8.45, 1.0], [10.0, 7.13, 8.6], [3.95, 9.94, 3.29], [4.83, 7.76, 2.49], [2.98, 0.2, 9.25], [7.53, 9.44, 0.21], [6.56, 7.42, 7.96], [9.49, 7.85, 3.33], [7.58, 3.98, 2.67], [8.87, 2.93, 0.94], [3.77, 1.84, 7.58], [0.65, 0.84, 5.31], [1.08, 6.32, 2.52], [6.1, 5.72, 1.66], [4.3, 4.47, 4.96], [7.13, 8.61, 4.15], [5.29, 6.7, 4.46], [4.68, 8.98, 8.22], [2.47, 8.02, 8.64], [9.01, 5.88, 1.81], [1.06, 2.32, 1.48], [9.58, 0.64, 0.61], [0.06, 2.82, 9.16], [0.23, 9.12, 6.92], [5.91, 0.83, 7.21], [4.18, 4.39, 0.18], [7.32, 0.97, 4.99], [1.46, 8.7, 4.56], [8.03, 6.84, 10.1], [9.4, 1.87, 3.35], [1.24, 7.05, 6.62], [7.57, 2.67, 6.8], [4.61, 1.43, 5.08], [5.25, 9.08, 5.43], [2.63, 2.64, 9.77], [8.66, 7.15, 6.48], [7.78, 6.26, 4.14], [1.88, 0.07, 1.14], [2.67, 6.52, 4.35], [3.42, 6.79, 0.55], [8.78, 9.18, 8.6]], "Si": [[0.71, 9.4, 9.37], [9.78, 5.07, 9.87], [2.14, 5.01, 6.04], [4.38, 6.48, 8.7], [1.15, 7.05, 0.3], [7.38, 7.8, 1.96], [3.71, 5.57, 2.45], [6.28, 3.07, 4.67], [5.74, 2.95, 8.58], [3.91, 9.24, 0.75], [10.15, 4.1, 2.91], [0.36, 10.06, 2.87]], "Ta": [[2.97, 9.68, 6.34], [9.74, 4.7, 7.12], [1.95, 5.31, 8.72], [6.52, 5.1, 6.48], [2.44, 1.63, 3.57]]}}, "density": {"method": "The volume that VASP's r²SCAN gave after the learned potential's quench.", "known_error": "Against 31 measured amorphous metals it was 3% high on average, and its root-mean-square error in a change was 9%.", "g_per_cm3": 7.75}}